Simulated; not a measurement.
{"formula": "CuMg2GaS4", "space_group": "I-42m", "property": "point defect", "of": {"defect": "Li on Mg's site"}, "method": {"name": "HSE06 supercell at one k-point, with the atoms held where r²SCAN left them after a search in PBEsol, and corrected for its size", "program": "VASP 6.6.1, with our DFT code for the band gap and the permittivities, and pydefect 0.10.1 for the correction", "known_error": "Only two deep acceptors' levels were checked, which were 0.06 and 0.13 eV deeper than measured; it binds localised holes less deeply than our study in r²SCAN, by up to 2 eV in the widest gaps."}, "notes": ["Charges from +1 to −1 were calculated, in a supercell of 48 atoms whose images lie 10.3 Å apart. There, at one mean-value k-point, away from Γ, VASP relaxed nine defect structures with PBEsol, and then, with r²SCAN, the best at each charge that the defect held. A relaxation stops, often at its first step in the second functional, once it is predicted to gain under 4 meV more in the first or 8 meV in the second, and that gain is counted. One that runs out of steps may have up to 50 meV left. The size correction (after Kumagai and Oba) uses a static permittivity of 7.5 to 7.7 by axis.", "Only the nearest neighbours are listed, so longer bonds may be left out.", "The remaining notes are on the crystal's structure and ground state.", "r²SCAN puts Cu's and Ag's filled d levels too high, so such a compound's gap is typically 0.6 to 1.1 eV too narrow, and can close."], "caution": "Some of these results are doubtful; see the notes after them.", "structure": {"cell": {"a": 5.494, "c": 10.919}, "sites": [["Cu", "2a", 0, 0, 0], ["Mg", "4d", 0, 0.5, 0.25], ["Ga", "2b", 0, 0, 0.5], ["S", "8i", 0.2464, 0.2464, 0.384]], "relaxed_in": "r²SCAN", "starting_structure": "a calculated one, made by putting other elements into a structure from the Materials Project or the Crystallography Open Database and relaxing it with the learned potential PET-OMat"}, "values": {"host_band_gap_eV": 2.96, "stable_charges": [0, -1], "further_charges_may_be_stable": true, "transition_levels": [{"charges": "0/-1", "above_valence_band_eV": 0.5, "below_conduction_band_eV": 2.46}]}, "ground_state": {"method": "r²SCAN", "program": "our DFT code", "energy_above_hull_meV_per_atom": 38, "magnetic_order": "none"}, "notes_on_the_results": {"notes": ["VASP then ran HSE06 on three of the defect's structures and on the perfect cell, with the atoms held. Those are the states that were stable in r²SCAN or might become so, and the hybrid hasn't tested any other charge. The valence-band top is the perfect cell's highest level, moved by r²SCAN's step from its k-point to the true top, and the gap of 3.0 eV is HSE06's by our DFT code.", "As the Fermi level rises through the gap, the defect's charge goes from 0 to −1. (0/−1) lies 0.50 eV above the valence-band top and 2.46 eV below the conduction-band bottom. No positive state was found to be stable in the gap (but no starting structure put a second hole into the first one's distortion).", "Counting from the valence-band top, the study from r²SCAN's energies, in the same gap, has (0/−1) at 0.73 eV. That study's energy at a charge of 0 isn't plain r²SCAN's, whose self-interaction tends to spread a carrier. The trapped hole's energy is taken from its orbital, as calculated in the same structure without that carrier.", "At a charge of −1, it has 4 S at 2.38 Å, where Mg had 4 S at 2.43 Å. At a charge of 0, with one unpaired electron and 58% of the atoms' spin on one Cu, it has 4 S at 2.37 to 2.49 Å, where Mg had 4 S at 2.43 Å.", "With self-interaction taken out, the study in r²SCAN traps a hole 0.73 eV from the valence-band top, at a charge of 0. Methods can differ by half an eV or more on such a carrier, even on one structure.", "HSE06 often makes so wide a gap too narrow, by a few tenths of an eV or, in the widest, by over 2 eV, so levels may lie further from one edge or both than is given, and one just inside the true gap may be missed."]}, "run_times": {"this_property": ["Our DFT code, r²SCAN single point (8 atoms, 75 k-points): 9 s on 4 vCPUs (Intel Xeon Platinum 8124M).", "Our DFT code, HSE06 single point with band energies (8 atoms, 75 k-points, bands at 2 k-points): 36 s on 16 vCPUs (AMD EPYC).", "Our DFT code, r²SCAN single point with band energies (8 atoms, 147 k-points, bands at 4 k-points): 6 s on 4 vCPUs (Intel Xeon 6975P-C).", "Our DFT code, r²SCAN DFPT Γ-point phonons, permittivity and Born charges with their ground state (8 atoms, 5×5×5 k-mesh, further k-points of its own for the field's response): 28 s on 16 vCPUs (AMD EPYC).", "pydefect, finite-size charge corrections, 16 runs: 2 to 4 s each on 4 vCPUs, summing to 39 s.", "Its runs, timed or not, include those on the perfect crystal, and the semilocal search for the defect's structures."]}}